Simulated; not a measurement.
{"formula": "Li3Au", "space_group": "Fm-3m", "property": "Mössbauer parameters", "of": {"nucleus": "197Au"}, "method": {"name": "r²SCAN", "program": "dft", "known_error": "In our tests on ten salts, and no alloy, its splittings missed the measured ones by 0.4 mm/s on average, and by as much where they were small."}, "notes": ["The parameters are for atoms at rest. They are calculated with harder PAW data than usual. Velocities are for the γ ray of 77.3 keV.", "The line was fitted to shifts from −1.47 to +2.45 mm/s, so one outside that range may be further off.", "The values leave out spin–orbit coupling."], "values": {"sites": {"Au": {"isomer_shift_mm_per_s": null, "quadrupole_splitting_mm_per_s": 0}}}, "structure": {"cell": {"a": 6.257}, "sites": [["Li", "4a", 0, 0, 0], ["Li", "8c", 0.25, 0.25, 0.25], ["Au", "4b", 0.5, 0.5, 0.5]], "relaxed_in": "r²SCAN", "starting_structure": "a measured one from the Crystallography Open Database"}, "ground_state": {"method": "r²SCAN", "program": "dft", "energy_above_hull_meV_per_atom": 0, "magnetic_order": "none"}, "notes_on_the_results": {"notes": ["At Au the isomer shift comes out as +5.96 mm/s.", "By Löwdin's projections, Au's d orbitals hold 9.86 electrons. These counts move charge from anions to cations, so they compare only between sites with like neighbours, and to about 0.03 electron.", "The isomer shift is against a source in Pt, from the density at the nucleus by a straight line that is fitted to the measured shifts of 12 sites. It misses those by nearly a fifth of their range, so the shift isn't given as a value."]}, "run_times": {"this_property": ["r²SCAN single point with electric field gradients, 2 runs (4 atoms, 800 eV cutoff): 9 s (19×19×19 k-mesh) and 15 s (25×25×25 k-mesh) on 4 vCPUs (AMD EPYC).", "r²SCAN single point (4 atoms, 15×15×15 k-mesh): 4 s on 4 vCPUs (AMD EPYC).", "Together these used 1.9 vCPU-minutes."]}}